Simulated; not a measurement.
{"formula": "CuHg(SeO3)2", "space_group": "P2_1/c", "property": "the gap in a hybrid made for molecules, with unscreened exchange at long range", "method": {"name": "a long-range corrected hybrid, starting from the crystal as relaxed in r²SCAN", "program": "dft", "settings": {"hybrid": "CAM-B3LYP"}, "run_in": "CAM-B3LYP", "as_run": ["The DFT code calculated the crystal as relaxed in r²SCAN, with no atom moved and in its magnetic order, in CAM-B3LYP, which has 19% exact exchange at short range and 65% at long range, with parameters fitted to molecules."], "in_general": "CAM-B3LYP (Yanai et al., 2004) and LC-ωPBE (Vydrov and Scuseria, 2006) lack a crystal's screening. Spin–orbit coupling and zero-point motion are left out. Allowing for those, in our tests CAM-B3LYP's gaps were 1 to 3 eV too wide in semiconductors and main-group oxides, and LC-ωPBE's 4 to 5, reaching 5 and 7 with partly filled d shells. CAM-B3LYP was within about 1 eV in alkali halides and alkaline-earth fluorides. The DFT code gives the levels and the moments. Our own scripts find the band edges, taking levels between the k-mesh's points from a like hybrid of shorter range."}, "notes": ["The DFT code calculated the crystal as relaxed in r²SCAN, with no atom moved and in its magnetic order, in CAM-B3LYP, which has 19% exact exchange at short range and 65% at long range, with parameters fitted to molecules."], "structure": {"cell": {"a": 7.568, "b": 10.494, "c": 7.494, "beta": 94.72}, "sites": [["Cu", "4e", 0.1837, 0.0845, 0.4796], ["Hg", "4e", 0.2402, 0.0576, 0.0111], ["Se", "4e", 0.0673, 0.7188, 0.7452], ["Se", "4e", 0.4487, 0.6051, 0.1876], ["O", "4e", 0.0376, 0.6215, 0.922], ["O", "4e", 0.0458, 0.6132, 0.5692], ["O", "4e", 0.1356, 0.2087, 0.285], ["O", "4e", 0.2895, 0.0111, 0.7033], ["O", "4e", 0.367, 0.014, 0.3427], ["O", "4e", 0.4916, 0.6358, 0.4102]], "relaxed_in": "r²SCAN", "starting_structure": "a measured one from the Crystallography Open Database"}, "values": {"band_gap_by_CAM-B3LYP_in_eV": 7.03}, "notes_on_the_results": {"notes": ["Band gap (CAM-B3LYP): 7.03 eV, direct. That is in the zone of the magnetic cell, which is twice as large as the crystal's primitive cell and folds its bands. r²SCAN's own gap is 1.72 eV, and direct.", "Moments in CAM-B3LYP: Cu 0.76 (0.68 before) μB, with a net moment of 0.00 μB per formula unit."]}, "run_times": {"this_calculation": ["CAM-B3LYP single point (80 atoms, 4 k-points, spin-polarised): 40 min on 32 vCPUs (Intel Xeon).", "The DFT code, double-range-separated hybrid single point with band energies (80 atoms, 4 k-points, bands at 2 k-points, spin-polarised): 2.7 h on 32 vCPUs (AMD EPYC).", "Together these used 107 vCPU-hours."]}}